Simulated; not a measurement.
{"formula": "La4TiO4Se4", "space_group": "C2/m", "property": "band gap", "method": {"name": "HSE06, without phonons or spin–orbit coupling, but for the values that name the coupling", "program": "dft", "known_error": "In our tests on 150 semiconductors to which it gave 1 to 4 eV, HSE06 missed the measured gap by 0.3 eV on average, and was up to about 1 eV too narrow in ionic ones."}, "notes": ["HSE06's band edges were sought on its k-mesh, at points where the ground state's bands lie at or near their edges, and where its own levels pointed to a narrower gap. So a place that symmetry doesn't fix is usually taken from those bands, and is only rough.", "In our tests on 16 gaps under 4 eV, HSE06 with the coupling was 0.2 eV narrower than measured on average, and it can be 1 eV narrower in an ionic crystal.", "Coordinates of k are in the reciprocal axes of the conventional cell."], "values": {"band_gap_eV": 1.48, "gap_type": "indirect", "valence_top_at": "near k = (1, 0.07, 0)", "conduction_bottom_at": "Γ", "least_direct_gap_eV": 1.51, "least_direct_gap_at": "Γ", "band_gap_with_spin_orbit_eV": 1.43}, "structure": {"cell": {"a": 16.536, "b": 3.924, "c": 10.017, "beta": 117.81}, "sites": [["La", "4i", 0.2245, 0, 0.3222], ["La", "4i", 0.4762, 0, 0.6724], ["Ti", "2a", 0, 0, 0], ["O", "4i", 0.0497, 0, 0.2126], ["O", "4i", 0.3176, 0, 0.5914], ["Se", "4i", 0.1154, 0, 0.6292], ["Se", "4i", 0.3854, 0, 0.9823]], "relaxed_in": "r²SCAN", "starting_structure": "a calculated one, made by putting other elements into a structure from the Materials Project or the Crystallography Open Database and relaxing it with the learned potential PET-OMat"}, "ground_state": {"method": "r²SCAN", "program": "dft", "energy_above_hull_meV_per_atom": 17, "band_gap_eV": 0.83, "magnetic_order": "none"}, "notes_on_the_results": {"notes": ["The gap with spin–orbit coupling is HSE06's, less the 0.05 eV that the coupling takes from the gap in r²SCAN on this structure."]}, "run_times": {"this_property": ["HSE06 single point with band energies (13 atoms, 81 k-points, bands at 6 k-points): 78 s on 16 vCPUs (Intel Xeon).", "r²SCAN+SOC single point with band energies (13 atoms, 60 k-points, with a search for the band edges over many further k-points): 23 s on 16 vCPUs (AMD EPYC).", "Together these used 27 vCPU-minutes.", "Of these, the runs added for a study of the band edges with spin–orbit coupling (methods run: r²SCAN+SOC) used 6.1 vCPU-minutes.", "A calculation may also rest on runs that weren't added for it."]}}